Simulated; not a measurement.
{"formula": "Rb2TlBaBr5", "space_group": "Cmc2_1", "property": "electric field gradients and quadrupole couplings", "method": {"name": "r²SCAN+rVV10", "program": "dft", "known_error": "In our tests on 74 crystals, 83 quadrupole couplings of various elements lay typically 10% from the measured ones, and within 25% four times in five, though small ones can be far off."}, "notes": ["The gradients are for atoms at rest. Vzz is the tensor's principal value of largest size. A coupling is the size of eQVzz/h, for the isotope's tabulated quadrupole moment Q (Stone, IAEA, INDC(NDS)-0833, 2021). A site's number counts its element's sites in the structure's order.", "Spin–orbit coupling is left out, which can move the gradients at and beside Tl. In our tests it moved some heavy elements' by next to nothing, and Bi's in Bi₂Se₃ by over half.", "We haven't compared a gradient at Tl with measurement, so the known error doesn't cover it.", "The remaining notes are on the crystal's structure and ground state.", "Without spin–orbit coupling, the gap in r²SCAN+rVV10 of a halide of Tl or Pb is typically about 10% too narrow.", "With spin–orbit coupling a gap in r²SCAN+rVV10 is usually too narrow, so it needn't be nearer the real one than the gap without."], "caution": "Some of these results are doubtful; see the notes after them.", "values": {"sites": {"Rb1": {"Vzz_1e21_V_per_m2": 2.79, "asymmetry": 0.96, "isotope": "87Rb", "quadrupole_coupling_size_MHz": 9.01, "highest_NQR_line_MHz": 5.15}, "Rb2": {"Vzz_1e21_V_per_m2": -2.03, "asymmetry": 0.78, "isotope": "87Rb", "quadrupole_coupling_size_MHz": 6.55, "highest_NQR_line_MHz": 3.59}, "Tl": {"Vzz_1e21_V_per_m2": -13.2, "asymmetry": 0.3}, "Ba": {"Vzz_1e21_V_per_m2": 4.01, "asymmetry": 0.46, "isotope": "137Ba", "quadrupole_coupling_size_MHz": 22.9, "highest_NQR_line_MHz": 11.9}, "Br1": {"Vzz_1e21_V_per_m2": 2.82, "asymmetry": 0.02, "Vzz_axis": "at 53° to its shortest bond (to Tl)", "isotope": "79Br", "quadrupole_coupling_size_MHz": 21.0, "highest_NQR_line_MHz": 10.5}, "Br2": {"Vzz_1e21_V_per_m2": -4.01, "asymmetry": 0.24, "Vzz_axis": "at 68° to its shortest bond (to Ba)", "isotope": "79Br", "quadrupole_coupling_size_MHz": 29.9, "highest_NQR_line_MHz": 15.1}, "Br3": {"Vzz_1e21_V_per_m2": 1.87, "asymmetry": 0.84, "Vzz_axis": "along b", "isotope": "79Br", "quadrupole_coupling_size_MHz": 14.0, "highest_NQR_line_MHz": 7.75}, "Br4": {"Vzz_1e21_V_per_m2": 2.55, "asymmetry": 0.09, "Vzz_axis": "along b (along its bonds to Ba and Tl)", "isotope": "79Br", "quadrupole_coupling_size_MHz": 19.0, "highest_NQR_line_MHz": 9.53}, "Br5": {"Vzz_1e21_V_per_m2": 0.74, "asymmetry": 0.69, "Vzz_axis": "at 60° to its shortest bond (to Tl)", "isotope": "79Br", "quadrupole_coupling_size_MHz": 5.51, "highest_NQR_line_MHz": 2.96}}}, "structure": {"cell": {"a": 4.785, "b": 20.09, "c": 15.02}, "sites": [["Rb", "4a", 0, 0.0886, 0], ["Rb", "4a", 0, 0.1296, 0.3658], ["Tl", "4a", 0, 0.4597, 0.2123], ["Ba", "4a", 0, 0.2244, 0.6428], ["Br", "4a", 0, 0.0744, 0.5856], ["Br", "4a", 0, 0.2634, 0.9979], ["Br", "4a", 0, 0.2986, 0.283], ["Br", "4a", 0, 0.3803, 0.6734], ["Br", "4a", 0, 0.4922, 0.9079]], "relaxed_in": "r²SCAN+rVV10", "starting_structure": "a calculated one from the Alexandria database"}, "ground_state": {"method": "r²SCAN+rVV10", "program": "dft", "energy_above_hull_meV_per_atom": 87, "magnetic_order": "none"}, "notes_on_the_results": {"notes": ["By Löwdin's projections, Br1's p orbital along the axis of Vzz holds 1.82 electrons, and the two across it 1.82 each on average; Br2's p orbital along the axis of Vzz holds 1.88 electrons, and the two across it 1.85 each on average; Br4's p orbital along the axis of Vzz holds 1.79 electrons, and the two across it 1.90 each on average. These counts move charge from anions to cations, so they compare only between sites with like neighbours, and to about 0.03 electron. In our tests an imbalance of under 0.2 electron followed the gradient poorly.", "Where the asymmetry is near 1, Vzz's sign and axis say little.", "The remaining notes are on the crystal's structure and ground state.", "The crystal's relaxation moved far from the starting structure."]}, "run_times": {"this_property": ["r²SCAN+rVV10 single point with electric field gradients (18 atoms, 81 k-points): 33 s on 16 vCPUs (Intel Xeon).", "r²SCAN+rVV10 single point (18 atoms, 81 k-points): 55 s on 16 vCPUs (Intel Xeon).", "Together these used 23 vCPU-minutes."]}}